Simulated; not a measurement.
{"series": "Loss of X from InX as a radical, in the gas", "what_changes": "the ligand X", "about": "These values are gathered from the members' own records, and the series may have further members that aren't given here. A pair of members is compared in the methods that have both. The methods disagree on it if two put it in opposite orders, each by more than any stated margin, and it's otherwise too close to tell if one is within that margin. Signs are counted likewise. A percentage is null where the mean size is within the margin. Agreement between methods doesn't show that they're right.", "quantities": [{"quantity": "the reaction's enthalpy at 298 K, in kJ/mol", "methods_and_checks": ["Single points, in Gaussian bases, on PBE0-D3(BJ) structures, with shared vibrational and spin–orbit terms. CCSD(T) is in a triple-zeta basis, with MP2's correction to quadruple zeta. A member may never have been made. The check that follows covers only the members that are marked as within it. On 36 measured main-group bond enthalpies (nearly all to H, halogens or alkyls, and none of them to Ga or In), ωB97M-V is off by a mean of 10 kJ/mol (3.1%), and passes the marks that were set beforehand."], "members": [{"member": "InCp (X = Cp)", "note": "In has a degenerate ground state, whose spin–orbit lowering (about 19 kJ/mol to first order) is treated only roughly, and may be missed in part or wholly. Every method shares that error.", "ωB97M-V": 307.9, "PBE0-D3(BJ)": 304.6, "r²SCAN-D4": 303.6, "ωB97M(2)": 322.3, "CCSD(T)": 314.3}, {"member": "In(MeCp) (X = MeCp, methylcyclopentadienyl)", "note": "In has a degenerate ground state, whose spin–orbit lowering (about 19 kJ/mol to first order) is treated only roughly, and may be missed in part or wholly. Every method shares that error.", "ωB97M-V": 293.8, "PBE0-D3(BJ)": 289.8, "r²SCAN-D4": 288.4, "ωB97M(2)": 309.6, "CCSD(T)": 303.1}, {"member": "In(iPrCp) (X = iPrCp, isopropylcyclopentadienyl)", "note": "In has a degenerate ground state, whose spin–orbit lowering (about 19 kJ/mol to first order) is treated only roughly, and may be missed in part or wholly. Every method shares that error.", "ωB97M-V": 297.4, "PBE0-D3(BJ)": 292.5, "r²SCAN-D4": 290.9, "ωB97M(2)": 313.0, "CCSD(T)": 306.2}, {"member": "In(C5Me5) (X = C5Me5, pentamethylcyclopentadienyl)", "note": "In has a degenerate ground state, whose spin–orbit lowering (about 19 kJ/mol to first order) is treated only roughly, and may be missed in part or wholly. Every method shares that error.", "ωB97M-V": 272.1, "PBE0-D3(BJ)": 264.9, "r²SCAN-D4": 262.3, "ωB97M(2)": 289.8, "CCSD(T)": 284.2}, {"member": "In(allyl) (X = allyl, allyl)", "note": "In has a degenerate ground state, whose spin–orbit lowering (about 19 kJ/mol to first order) is treated only roughly, and may be missed in part or wholly. Every method shares that error. The DFT code warned of allyl in CCSD(T) (reference not lowest), so that method's value is less sure.", "ωB97M-V": 181.3, "PBE0-D3(BJ)": 178.7, "r²SCAN-D4": 175.0, "ωB97M(2)": 188.8, "CCSD(T)": 183.2}, {"member": "InH (X = H)", "note": "In has a degenerate ground state, whose spin–orbit lowering (about 19 kJ/mol to first order) is treated only roughly, and may be missed in part or wholly. Every method shares that error.", "ωB97M-V": 242.5, "PBE0-D3(BJ)": 231.4, "r²SCAN-D4": 236.7, "ωB97M(2)": 239.4, "CCSD(T)": 240.5}, {"member": "InMe (X = Me)", "note": "In has a degenerate ground state, whose spin–orbit lowering (about 19 kJ/mol to first order) is treated only roughly, and may be missed in part or wholly. Every method shares that error.", "ωB97M-V": 217.8, "PBE0-D3(BJ)": 211.2, "r²SCAN-D4": 199.5, "ωB97M(2)": 218.6, "CCSD(T)": 213.7}, {"member": "InEt (X = Et)", "note": "In has a degenerate ground state, whose spin–orbit lowering (about 19 kJ/mol to first order) is treated only roughly, and may be missed in part or wholly. Every method shares that error.", "ωB97M-V": 188.6, "PBE0-D3(BJ)": 181.7, "r²SCAN-D4": 169.2, "ωB97M(2)": 192.0, "CCSD(T)": 189.8}, {"member": "InF (X = F)", "note": "In has a degenerate ground state, whose spin–orbit lowering (about 19 kJ/mol to first order) is treated only roughly, and may be missed in part or wholly. Every method shares that error.", "ωB97M-V": 519.2, "PBE0-D3(BJ)": 507.4, "r²SCAN-D4": 523.5, "ωB97M(2)": 520.6, "CCSD(T)": 516.4}, {"member": "InBr (X = Br)", "note": "In has a degenerate ground state, whose spin–orbit lowering (about 19 kJ/mol to first order) is treated only roughly, and may be missed in part or wholly. Every method shares that error.", "ωB97M-V": 363.7, "PBE0-D3(BJ)": 373.0, "r²SCAN-D4": 379.5, "ωB97M(2)": 373.7, "CCSD(T)": 370.6}, {"member": "InI (X = I)", "note": "In has a degenerate ground state, whose spin–orbit lowering (about 19 kJ/mol to first order) is treated only roughly, and may be missed in part or wholly. Every method shares that error.", "ωB97M-V": 295.6, "PBE0-D3(BJ)": 309.9, "r²SCAN-D4": 311.1, "ωB97M(2)": 309.2, "CCSD(T)": 306.3}, {"member": "In(NH2) (X = NH2, amido)", "note": "In has a degenerate ground state, whose spin–orbit lowering (about 19 kJ/mol to first order) is treated only roughly, and may be missed in part or wholly. Every method shares that error.", "ωB97M-V": 298.5, "PBE0-D3(BJ)": 289.7, "r²SCAN-D4": 288.1, "ωB97M(2)": 303.1, "CCSD(T)": 296.3}, {"member": "In(NMe2) (X = NMe2, dimethylamido)", "note": "In has a degenerate ground state, whose spin–orbit lowering (about 19 kJ/mol to first order) is treated only roughly, and may be missed in part or wholly. Every method shares that error.", "ωB97M-V": 236.3, "PBE0-D3(BJ)": 230.6, "r²SCAN-D4": 227.3, "ωB97M(2)": 246.7, "CCSD(T)": 244.4}, {"member": "In(NEtMe) (X = NEtMe, ethylmethylamido)", "note": "In has a degenerate ground state, whose spin–orbit lowering (about 19 kJ/mol to first order) is treated only roughly, and may be missed in part or wholly. Every method shares that error.", "ωB97M-V": 237.9, "PBE0-D3(BJ)": 232.3, "r²SCAN-D4": 229.6, "ωB97M(2)": 248.4, "CCSD(T)": 246.7}, {"member": "In(NEt2) (X = NEt2, diethylamido)", "note": "In has a degenerate ground state, whose spin–orbit lowering (about 19 kJ/mol to first order) is treated only roughly, and may be missed in part or wholly. Every method shares that error.", "ωB97M-V": 238.8, "PBE0-D3(BJ)": 233.0, "r²SCAN-D4": 231.1, "ωB97M(2)": 249.2, "CCSD(T)": 247.9}, {"member": "In(OH) (X = OH, hydroxo)", "note": "In has a degenerate ground state, whose spin–orbit lowering (about 19 kJ/mol to first order) is treated only roughly, and may be missed in part or wholly. Every method shares that error.", "ωB97M-V": 389.9, "PBE0-D3(BJ)": 379.3, "r²SCAN-D4": 387.2, "ωB97M(2)": 396.4, "CCSD(T)": 390.7}, {"member": "In(OMe) (X = OMe, methoxo)", "note": "In has a degenerate ground state, whose spin–orbit lowering (about 19 kJ/mol to first order) is treated only roughly, and may be missed in part or wholly. Every method shares that error.", "ωB97M-V": 324.8, "PBE0-D3(BJ)": 313.4, "r²SCAN-D4": 318.1, "ωB97M(2)": 335.1, "CCSD(T)": 333.6}, {"member": "In(OEt) (X = OEt, ethoxo)", "note": "In has a degenerate ground state, whose spin–orbit lowering (about 19 kJ/mol to first order) is treated only roughly, and may be missed in part or wholly. Every method shares that error.", "ωB97M-V": 325.9, "PBE0-D3(BJ)": 315.0, "r²SCAN-D4": 319.4, "ωB97M(2)": 337.3, "CCSD(T)": 337.3}, {"member": "In(OiPr) (X = OiPr, isopropoxo)", "note": "In has a degenerate ground state, whose spin–orbit lowering (about 19 kJ/mol to first order) is treated only roughly, and may be missed in part or wholly. Every method shares that error.", "ωB97M-V": 334.7, "PBE0-D3(BJ)": 324.1, "r²SCAN-D4": 327.8, "ωB97M(2)": 345.4, "CCSD(T)": 344.6}, {"member": "In(OtBu) (X = OtBu, tert-butoxo)", "note": "In has a degenerate ground state, whose spin–orbit lowering (about 19 kJ/mol to first order) is treated only roughly, and may be missed in part or wholly. Every method shares that error.", "ωB97M-V": 336.4, "PBE0-D3(BJ)": 325.5, "r²SCAN-D4": 329.2, "ωB97M(2)": 347.6, "CCSD(T)": 347.0}, {"member": "In(OAc) (X = OAc, acetato)", "note": "In has a degenerate ground state, whose spin–orbit lowering (about 19 kJ/mol to first order) is treated only roughly, and may be missed in part or wholly. Every method shares that error. The DFT code warned of OAc in CCSD(T) (other roots, reference not lowest), so that method's value is less sure.", "ωB97M-V": 428.5, "PBE0-D3(BJ)": 404.4, "r²SCAN-D4": 397.4, "ωB97M(2)": 427.8, "CCSD(T)": 427.8}, {"member": "In(acac) (X = acac, acetylacetonato)", "note": "In has a degenerate ground state, whose spin–orbit lowering (about 19 kJ/mol to first order) is treated only roughly, and may be missed in part or wholly. Every method shares that error.", "ωB97M-V": 372.4, "PBE0-D3(BJ)": 366.9, "r²SCAN-D4": 374.9, "ωB97M(2)": 379.2, "CCSD(T)": 371.7}, {"member": "In(tfac) (X = tfac, trifluoroacetylacetonato)", "note": "In has a degenerate ground state, whose spin–orbit lowering (about 19 kJ/mol to first order) is treated only roughly, and may be missed in part or wholly. Every method shares that error.", "ωB97M-V": 385.4, "PBE0-D3(BJ)": 380.4, "r²SCAN-D4": 388.4, "ωB97M(2)": 392.1, "CCSD(T)": 385.8}, {"member": "In(hfac) (X = hfac, hexafluoroacetylacetonato)", "note": "In has a degenerate ground state, whose spin–orbit lowering (about 19 kJ/mol to first order) is treated only roughly, and may be missed in part or wholly. Every method shares that error.", "ωB97M-V": 409.0, "PBE0-D3(BJ)": 405.7, "r²SCAN-D4": 412.8, "ωB97M(2)": 415.1, "CCSD(T)": 409.2}, {"member": "In(thd) (X = thd, 2,2,6,6-tetramethyl-3,5-heptanedionato)", "note": "In has a degenerate ground state, whose spin–orbit lowering (about 19 kJ/mol to first order) is treated only roughly, and may be missed in part or wholly. Every method shares that error.", "ωB97M-V": 381.4, "PBE0-D3(BJ)": 374.9, "r²SCAN-D4": 381.6, "ωB97M(2)": 389.2, "CCSD(T)": 382.8}, {"member": "In(acnac) (X = acnac, 4-methylamino-3-penten-2-onato)", "note": "In has a degenerate ground state, whose spin–orbit lowering (about 19 kJ/mol to first order) is treated only roughly, and may be missed in part or wholly. Every method shares that error.", "ωB97M-V": 342.7, "PBE0-D3(BJ)": 337.1, "r²SCAN-D4": 342.3, "ωB97M(2)": 352.9, "CCSD(T)": 345.5}, {"member": "In(nacnac) (X = nacnac, N,N'-dimethyl-2,4-pentanediiminato)", "note": "In has a degenerate ground state, whose spin–orbit lowering (about 19 kJ/mol to first order) is treated only roughly, and may be missed in part or wholly. Every method shares that error.", "ωB97M-V": 324.2, "PBE0-D3(BJ)": 321.7, "r²SCAN-D4": 324.9, "ωB97M(2)": 338.0, "CCSD(T)": 328.9}, {"member": "In(Me-amd) (X = Me-amd, N,N'-dimethylacetamidinato)", "note": "In has a degenerate ground state, whose spin–orbit lowering (about 19 kJ/mol to first order) is treated only roughly, and may be missed in part or wholly. Every method shares that error. The DFT code warned of Me-amd in CCSD(T) (reference not lowest), so that method's value is less sure.", "ωB97M-V": 310.9, "PBE0-D3(BJ)": 302.4, "r²SCAN-D4": 301.5, "ωB97M(2)": 320.9, "CCSD(T)": 315.6}, {"member": "In(iPr-amd) (X = iPr-amd, N,N'-diisopropylacetamidinato)", "note": "In has a degenerate ground state, whose spin–orbit lowering (about 19 kJ/mol to first order) is treated only roughly, and may be missed in part or wholly. Every method shares that error.", "ωB97M-V": 316.1, "PBE0-D3(BJ)": 308.0, "r²SCAN-D4": 306.2, "ωB97M(2)": 325.6, "CCSD(T)": 321.3}, {"member": "In(guan) (X = guan, N,N'-diisopropyl-2-dimethylamidoguanidinato)", "note": "In has a degenerate ground state, whose spin–orbit lowering (about 19 kJ/mol to first order) is treated only roughly, and may be missed in part or wholly. Every method shares that error. The DFT code warned of guan in CCSD(T) (reference not lowest), so that method's value is less sure.", "ωB97M-V": 316.3, "PBE0-D3(BJ)": 306.7, "r²SCAN-D4": 305.7, "ωB97M(2)": 324.9, "CCSD(T)": 320.9}, {"member": "In(triaz) (X = triaz, 1,3-diisopropyltriazenido)", "note": "In has a degenerate ground state, whose spin–orbit lowering (about 19 kJ/mol to first order) is treated only roughly, and may be missed in part or wholly. Every method shares that error. The DFT code warned of triaz in CCSD(T) (reference not lowest), so that method's value is less sure.", "ωB97M-V": 301.2, "PBE0-D3(BJ)": 285.6, "r²SCAN-D4": 278.4, "ωB97M(2)": 308.2, "CCSD(T)": 305.1}, {"member": "In(dmae) (X = dmae, 2-dimethylaminoethoxo)", "note": "In has a degenerate ground state, whose spin–orbit lowering (about 19 kJ/mol to first order) is treated only roughly, and may be missed in part or wholly. Every method shares that error.", "ωB97M-V": 368.2, "PBE0-D3(BJ)": 346.3, "r²SCAN-D4": 340.7, "ωB97M(2)": 379.0, "CCSD(T)": 382.4}, {"member": "In(dmap) (X = dmap, 1-dimethylamino-2-propoxo)", "note": "In has a degenerate ground state, whose spin–orbit lowering (about 19 kJ/mol to first order) is treated only roughly, and may be missed in part or wholly. Every method shares that error.", "ωB97M-V": 369.9, "PBE0-D3(BJ)": 348.1, "r²SCAN-D4": 342.1, "ωB97M(2)": 381.2, "CCSD(T)": 385.0}, {"member": "In(dmamp) (X = dmamp, 1-dimethylamino-2-methyl-2-propoxo)", "note": "In has a degenerate ground state, whose spin–orbit lowering (about 19 kJ/mol to first order) is treated only roughly, and may be missed in part or wholly. Every method shares that error. The DFT code warned of dmamp in CCSD(T) (large singles), so that method's value is less sure.", "ωB97M-V": 366.9, "PBE0-D3(BJ)": 344.4, "r²SCAN-D4": 337.8, "ωB97M(2)": 378.8, "CCSD(T)": 383.7}, {"member": "In(mmp) (X = mmp, 1-methoxy-2-methyl-2-propoxo)", "note": "In has a degenerate ground state, whose spin–orbit lowering (about 19 kJ/mol to first order) is treated only roughly, and may be missed in part or wholly. Every method shares that error.", "ωB97M-V": 364.3, "PBE0-D3(BJ)": 346.5, "r²SCAN-D4": 346.8, "ωB97M(2)": 374.7, "CCSD(T)": 375.5}, {"member": "In(dmp) (X = dmp, 3-dimethylaminopropyl)", "note": "In has a degenerate ground state, whose spin–orbit lowering (about 19 kJ/mol to first order) is treated only roughly, and may be missed in part or wholly. Every method shares that error.", "ωB97M-V": 240.3, "PBE0-D3(BJ)": 231.9, "r²SCAN-D4": 225.1, "ωB97M(2)": 246.7, "CCSD(T)": 243.3}], "agreement": {"margin": 4.0, "all methods": {"on_each_member's_sign": {"agree": 36, "disagree": 0}, "on_each_pair's_order": {"agree": 563, "disagree": 28, "too_close_to_tell": 39}}, "PBE0-D3(BJ) against ωB97M-V": {"on_each_member's_sign": {"agree": 36, "disagree": 0}, "on_each_pair's_order": {"agree": 578, "disagree": 7, "too_close_to_tell": 45}, "mean_difference": -8.38, "mean_absolute_difference_as_percent_of_the_mean_size": 3.0, "mean_absolute_difference_in_changes_between_members_as_percent_of_their_mean_size": 10.2}, "r²SCAN-D4 against ωB97M-V": {"on_each_member's_sign": {"agree": 36, "disagree": 0}, "on_each_pair's_order": {"agree": 579, "disagree": 13, "too_close_to_tell": 38}, "mean_difference": -8.24, "mean_absolute_difference_as_percent_of_the_mean_size": 3.4, "mean_absolute_difference_in_changes_between_members_as_percent_of_their_mean_size": 15.6}, "ωB97M(2) against ωB97M-V": {"on_each_member's_sign": {"agree": 36, "disagree": 0}, "on_each_pair's_order": {"agree": 589, "disagree": 3, "too_close_to_tell": 38}, "mean_difference": 8.88, "mean_absolute_difference_as_percent_of_the_mean_size": 2.8, "mean_absolute_difference_in_changes_between_members_as_percent_of_their_mean_size": 6.5}, "CCSD(T) against ωB97M-V": {"on_each_member's_sign": {"agree": 36, "disagree": 0}, "on_each_pair's_order": {"agree": 583, "disagree": 4, "too_close_to_tell": 43}, "mean_difference": 5.57, "mean_absolute_difference_as_percent_of_the_mean_size": 2.0, "mean_absolute_difference_in_changes_between_members_as_percent_of_their_mean_size": 8.1}}}, {"quantity": "the length of the bond that breaks, in Å", "methods_and_checks": ["Relaxed in PBE0-D3(BJ), in the DFT code. On 33 measured gas-phase bond lengths, PBE0-D3(BJ) is off by a mean of 0.009 Å (0.5%), and passes the marks that were set beforehand."], "members": [{"member": "InH (X = H)", "PBE0-D3(BJ)": 1.851}, {"member": "InMe (X = Me)", "PBE0-D3(BJ)": 2.235}, {"member": "InEt (X = Et)", "PBE0-D3(BJ)": 2.249}, {"member": "InF (X = F)", "PBE0-D3(BJ)": 1.995}, {"member": "InBr (X = Br)", "PBE0-D3(BJ)": 2.56}, {"member": "InI (X = I)", "PBE0-D3(BJ)": 2.774}, {"member": "In(NH2) (X = NH2, amido)", "PBE0-D3(BJ)": 2.075}, {"member": "In(NMe2) (X = NMe2, dimethylamido)", "PBE0-D3(BJ)": 2.089}, {"member": "In(NEtMe) (X = NEtMe, ethylmethylamido)", "PBE0-D3(BJ)": 2.1}, {"member": "In(NEt2) (X = NEt2, diethylamido)", "PBE0-D3(BJ)": 2.115}, {"member": "In(OH) (X = OH, hydroxo)", "PBE0-D3(BJ)": 2.022}, {"member": "In(OMe) (X = OMe, methoxo)", "PBE0-D3(BJ)": 2.004}, {"member": "In(OEt) (X = OEt, ethoxo)", "PBE0-D3(BJ)": 2.012}, {"member": "In(OiPr) (X = OiPr, isopropoxo)", "PBE0-D3(BJ)": 2.012}, {"member": "In(OtBu) (X = OtBu, tert-butoxo)", "PBE0-D3(BJ)": 2.012}]}]}